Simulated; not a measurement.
{"formula": "ZnV2Te2O10", "space_group": "P-1", "property": "phonon spectrum", "method": {"name": "harmonic phonons by finite displacements in r²SCAN", "program": "The DFT code for the forces and phonopy 4.13 for the interpolation, with our own scripts for the force constants and sums", "known_error": "In our tests of r²SCAN on insulators without moments, the highest optical frequency at Γ, without any longitudinal shift, was typically 1.3% from the measured one (91 crystals) and the entropy at 298 K 1.2% (62), with nine in ten within about 6 and 4%, but one soft polar mode was 30% too low."}, "notes": ["The force constants are from frozen waves at 8 distinct wavevectors, on a superlattice that is at least 9 Å across.", "The LO–TO splitting is from Born charges and ε∞ found by perturbation theory with r²SCAN.", "The optical frequencies at Γ are without the shift of the longitudinal modes.", "On a superlattice under 10 Å across the displacements may be off by 5% or more, since it has few of the long waves on which they rest.", "The sums over the modes are given whether or not the crystal survives to each temperature, and leave out anharmonicity and thermal expansion.", "An instability between the calculated wavevectors could be missed, as could a weak one to a uniform strain.", "The Debye temperature is that of a Debye spectrum with the same mean frequency, and can lie far from the usual one, which rests on the sound waves.", "The dispersion's lines are in the reciprocal axes of the conventional cell, and run from Γ up to the wave that doubles the primitive cell. A point with * is interpolated, which is least sure for the lowest branches, and can make a real mode imaginary. At ζ = 0 the longitudinal modes have their shift for that direction. On a superlattice under 10 Å across, a low mode with * can be off by half or more, as one was in our test of HfVGe.", "Wavevectors q are in the reciprocal axes of the conventional cell.", "The values leave out spin–orbit coupling.", "The remaining notes are on the crystal's structure and ground state.", "In our tests on thirteen oxides of pentavalent V, the gap in r²SCAN was from 13% narrower than the measured one to 30% wider, and more often wider."], "values": {"has_imaginary_modes": false, "highest_frequency_cm-1": 941, "optical_frequencies_at_gamma_cm-1": [100, 110, 123, 124, 139, 147, 155, 172, 178, 197, 200, 222, 228, 241, 270, 271, 282, 307, 314, 337, 344, 356, 374, 391, 404, 413, 425, 435, 440, 460, 470, 534, 557, 607, 653, 656, 705, 728, 769, 794, 879, 904], "highest_longitudinal_frequency_at_gamma_cm-1": 941, "frequencies_at_zone_boundary_cm-1": {"q = (1/2, 0, 0)": [61, 84, 89, 98, 107, 116, 124, 135, 147, 163, 186, 190, 208, 209, 221, 230, 241, 247, 256, 263, 309, 328, 333, 346, 369, 372, 388, 400, 426, 433, 452, 455, 458, 488, 541, 542, 608, 660, 660, 703, 720, 801, 805, 899, 930], "q = (0, 1/2, 0)": [62, 65, 78, 89, 107, 119, 138, 146, 155, 155, 172, 187, 196, 201, 209, 221, 248, 279, 279, 306, 313, 320, 335, 344, 355, 365, 391, 420, 424, 430, 452, 462, 483, 515, 547, 557, 600, 657, 709, 739, 766, 790, 810, 885, 900], "q = (0, 0, 1/2)": [67, 70, 76, 77, 113, 117, 121, 142, 151, 159, 166, 169, 187, 194, 232, 236, 257, 261, 282, 284, 311, 314, 340, 351, 359, 386, 391, 410, 421, 427, 436, 453, 471, 472, 533, 617, 623, 647, 658, 705, 733, 758, 794, 919, 924], "q = (1/2, 1/2, 1/2)": [70, 93, 101, 103, 122, 143, 144, 150, 158, 163, 166, 187, 193, 200, 206, 224, 225, 263, 269, 291, 294, 300, 330, 349, 360, 369, 374, 412, 439, 448, 462, 463, 470, 514, 518, 566, 622, 640, 666, 735, 757, 789, 836, 888, 899], "q = (1/2, 0, 1/2)": [70, 84, 84, 95, 109, 124, 139, 145, 161, 163, 171, 181, 202, 215, 218, 239, 241, 251, 256, 270, 297, 306, 336, 360, 376, 382, 384, 391, 419, 422, 444, 448, 463, 482, 535, 613, 622, 635, 660, 709, 710, 792, 847, 889, 899], "q = (0, 1/2, 1/2)": [78, 81, 93, 98, 100, 115, 122, 140, 151, 152, 173, 183, 191, 202, 212, 222, 242, 257, 267, 291, 306, 309, 336, 337, 355, 385, 397, 408, 414, 437, 456, 466, 468, 517, 518, 560, 650, 661, 683, 727, 743, 767, 788, 910, 922], "q = (1/2, 1/2, 0)": [81, 93, 93, 98, 112, 126, 128, 138, 150, 172, 175, 183, 187, 208, 212, 241, 256, 265, 269, 282, 283, 323, 338, 342, 363, 372, 394, 414, 428, 444, 460, 470, 487, 515, 522, 563, 605, 653, 653, 712, 741, 796, 825, 897, 921]}, "dispersion_cm-1": {"(ζ, 0, 0)": {"ζ = 0": [0, 0, 0, 100, 110, 123, 125, 147, 147, 155, 178, 196, 197, 211, 228, 228, 241, 270, 272, 282, 314, 316, 344, 354, 356, 374, 391, 408, 413, 425, 440, 447, 460, 473, 534, 558, 607, 656, 686, 705, 728, 769, 845, 904, 925], "ζ = 1/4*": [43, 46, 75, 98, 106, 119, 127, 142, 149, 157, 180, 197, 202, 205, 220, 231, 236, 261, 270, 274, 307, 321, 344, 349, 366, 372, 382, 403, 425, 431, 444, 453, 460, 478, 536, 549, 607, 657, 677, 705, 723, 774, 834, 899, 930], "ζ = 1/2": [61, 84, 89, 98, 107, 116, 124, 135, 147, 163, 186, 190, 208, 209, 221, 230, 241, 247, 256, 263, 309, 328, 333, 346, 369, 372, 388, 400, 426, 433, 452, 455, 458, 488, 541, 542, 608, 660, 660, 703, 720, 801, 805, 899, 930]}, "(0, ζ, 0)": {"ζ = 0": [0, 0, 0, 100, 113, 123, 129, 147, 152, 157, 175, 178, 197, 205, 228, 241, 241, 270, 282, 307, 314, 327, 344, 350, 356, 374, 391, 412, 422, 425, 440, 460, 463, 531, 534, 561, 607, 656, 688, 728, 769, 792, 812, 882, 904], "ζ = 1/4*": [36, 41, 76, 101, 105, 119, 131, 143, 149, 158, 177, 178, 195, 205, 225, 226, 245, 274, 282, 308, 311, 324, 341, 345, 355, 369, 395, 413, 423, 430, 453, 462, 463, 525, 539, 559, 608, 653, 699, 732, 768, 791, 812, 883, 902], "ζ = 1/2": [62, 65, 78, 89, 107, 119, 138, 146, 155, 155, 172, 187, 196, 201, 209, 221, 248, 279, 279, 306, 313, 320, 335, 344, 355, 365, 391, 420, 424, 430, 452, 462, 483, 515, 547, 557, 600, 657, 709, 739, 766, 790, 810, 885, 900]}, "(0, 0, ζ)": {"ζ = 0": [0, 0, 0, 100, 121, 123, 124, 139, 147, 167, 173, 178, 197, 207, 228, 232, 241, 270, 277, 294, 310, 314, 344, 356, 356, 382, 391, 406, 425, 433, 436, 440, 460, 470, 534, 607, 637, 656, 657, 705, 728, 769, 796, 904, 930], "ζ = 1/4*": [38, 42, 57, 93, 117, 119, 127, 140, 146, 161, 170, 177, 188, 202, 231, 237, 245, 265, 282, 294, 304, 320, 338, 346, 366, 383, 397, 404, 419, 429, 435, 453, 464, 470, 533, 611, 630, 651, 658, 705, 730, 764, 795, 910, 929], "ζ = 1/2": [67, 70, 76, 77, 113, 117, 121, 142, 151, 159, 166, 169, 187, 194, 232, 236, 257, 261, 282, 284, 311, 314, 340, 351, 359, 386, 391, 410, 421, 427, 436, 453, 471, 472, 533, 617, 623, 647, 658, 705, 733, 758, 794, 919, 924]}}, "density_of_states": {"bin_width_cm-1": 50, "percent_of_modes": [1, 7, 11, 10, 8, 8, 7, 7, 8, 7, 3, 2, 3, 3, 4, 3, 2, 2, 3]}, "mean_frequency_cm-1": 375, "mean_frequency_by_element_cm-1": {"Zn": 155, "V": 362, "Te": 177, "O": 440}, "debye_temperature_of_the_mean_frequency_K": 720, "widest_gap_cm-1": 11, "branch_groups": [{"branches": 43, "range_cm-1": [0, 868], "kinetic_energy_percent": {"O": 66, "Te": 14, "V": 13}}, {"branches": 2, "range_cm-1": [879, 941], "kinetic_energy_percent": {"O": 80, "V": 20}}], "zero_point_energy_meV_per_atom": 69.8, "vibrational_free_energy_meV_per_atom": {"50 K": 70, "100 K": 68, "200 K": 59, "298 K": 42, "600 K": -44, "1000 K": -212}, "vibrational_entropy_J_per_K_mol_atoms": {"50 K": 1.3, "100 K": 5.0, "200 K": 12.8, "298 K": 19.5, "600 K": 34.2, "1000 K": 46.3}, "isochoric_heat_capacity_J_per_K_mol_atoms": {"50 K": 3.0, "100 K": 7.9, "200 K": 14.8, "298 K": 18.6, "600 K": 22.9, "1000 K": 24.1}, "isochoric_specific_heat_at_298_K_J_per_g_K": 0.48, "mean_on_site_force_constant_N_per_m": {"Zn": 115, "V": 564, "Te": 392, "O": 228}, "rms_displacement_along_one_axis_at_298_K_Å": {"Zn": 0.091, "V": 0.074, "Te": 0.076, "O": 0.091}, "rms_displacement_along_one_axis_at_0_K_Å": {"Zn": 0.045, "V": 0.039, "Te": 0.033, "O": 0.058}, "rms_displacement_by_axis_at_298_K_Å": {"Zn": {"a": 0.089, "b": 0.093, "c": 0.082}, "V": {"a": 0.076, "b": 0.07, "c": 0.072}, "Te": {"a": 0.077, "b": 0.071, "c": 0.078}, "O": {"a": 0.095, "b": 0.086, "c": 0.091}}}, "structure": {"cell": {"a": 4.814, "b": 6.38, "c": 6.542, "alpha": 84.9, "beta": 70.12, "gamma": 72.94}, "sites": [["Zn", "1a", 0, 0, 0], ["V", "2i", 0.3583, 0.8874, 0.3679], ["Te", "2i", 0.2827, 0.4075, 0.2209], ["O", "2i", 0.0471, 0.0265, 0.2917], ["O", "2i", 0.2819, 0.6172, 0.4107], ["O", "2i", 0.2975, 0.6652, 0.9587], ["O", "2i", 0.3493, 0.157, 0.8604], ["O", "2i", 0.4065, 0.1749, 0.4238]], "relaxed_in": "r²SCAN", "starting_structure": "a calculated one from the Open Quantum Materials Database"}, "ground_state": {"method": "r²SCAN", "program": "dft", "energy_above_hull_meV_per_atom": 0, "magnetic_order": "none"}, "notes_on_the_results": {"notes": ["The zone's boundary is listed only where a wave doubles the cell. The softest mode there has 70% of its kinetic energy on Te, 18% on O and 12% on V, and moves the atoms mostly along b. Te moves furthest."]}, "run_times": {"this_property": ["r²SCAN single point, 217 runs: from 7 s (15 atoms, 144 k-points) to 48 s (30 atoms, 72 k-points) on 16 vCPUs, summing to 61 min.", "r²SCAN DFPT permittivity and Born charges with their ground state (15 atoms, 96 k-points, further k-points of its own for the field's response): 17 s on 16 vCPUs (AMD EPYC).", "phonopy, phonon spectrum and thermal properties from given force constants (15 atoms): 8 s on 4 vCPUs (AMD EPYC).", "phonopy, phonon density of states from given force constants (15 atoms): 4 s on 4 vCPUs (AMD EPYC).", "phonopy, phonon dispersion from given force constants (15 atoms): 1 s on 4 vCPUs (AMD EPYC).", "Together these used 16 vCPU-hours."]}}